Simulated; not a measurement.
{"guest": "Zr", "face": "RuAl(100)", "about": "Zr in place of Al, from the face inwards. That bears on whether it gathers at the face of a growing film of RuAl, or is buried in it. The face was cut from the crystal with a = 2.99 Å, with Al outermost.", "method": "Plane-wave PAW DFT in VASP 6.6.1, with its usual datasets at 450 eV. rev-vdW-DF2 made the structures, from the proposals of the learned potential PET-MAD. RPBE, BEEF-vdW and r²SCAN+rVV10 are single points on those, with all lengths scaled to each one's own lattice. The face is an ideal one, in a small cell with no other defect, and energies are electronic unless they say otherwise. The slab is Al40Ru32, 11.8 Å thick with its lowest 24 atoms held, in a cell of 0.72 nm² by 25.5 Å. Its k-mesh is 3×3 for structures and 4×4 shifted for energies, which are extrapolated from a Gaussian smearing of 0.2 eV, and have a dipole correction. The slab's runs have no spin, and each state was tested for a magnet from one start in rev-vdW-DF2. Against rev-vdW-DF2's, lengths are +1.0% in RPBE, +0.6% in BEEF-vdW, -0.4% in r²SCAN+rVV10. The guest is counted from solid Zr, and the atom that it replaces from solid Al, which needn't be in equilibrium with this compound.", "search": "One Al atom was replaced in each of 3 of its planes. At each site, PET-MAD relaxed 32 starts up to 1.5 Å off the site, and DFT the lowest one or two that stayed within 2.4 Å of it and left the other atoms on theirs. Any structure in which whole planes of the film had slid was set aside, even if lower, since these values are for the unfaulted film. The guest may be lower between the atoms, on top of the face, or where a neighbour has filled the site, none of which is sought here, and nor is any barrier.", "known_errors": ["Our check against measurements, mostly quoted ones, had only lone atoms in pure metals, with no halogen and only two on a lattice site. It added the interstitials' zero-point energies. For the deepest H's energy against the enthalpy of solution in the bulk, in 14 cases (H), rev-vdW-DF2 was off by a mean 0.11 eV (24% of their mean size), and by 21% in the changes between them, which met our mark. The first figure is 42% in RPBE, 52% in BEEF-vdW and 23% in r²SCAN+rVV10. For the face's state against the deepest, beside the enthalpy of segregation, in 15 cases (C, S, Si and H), rev-vdW-DF2 was off by a mean 0.29 eV (23% of their mean size), and by 56% in the changes between them, which missed our mark. The first figure is 25% in RPBE, 25% in BEEF-vdW and 30% in r²SCAN+rVV10. Those on a lattice site were off by 0.70 eV (50%) and 0.75 eV (79%), against measurements that we had marked beforehand as weak.", "In random samples, the differences between a case's states and tops moved by a mean 0.01 eV (1% of their mean size) and at most 0.10 eV, in 174 cases, with two more k-points each way in rev-vdW-DF2. Lone atoms' formation energies then moved by a mean 0.01 eV (1% of their mean size) and at most 0.14 eV, in 171 cases. The Bader charges' grid wasn't tested.", "Our DFT code, a second code with its own datasets, differed on the energies between states and tops by a mean 0.02 eV (1% of their mean size) and at most 0.14 eV, in 122 cases, and in r²SCAN+rVV10 by a mean 0.02 eV (1% of their mean size) and at most 0.15 eV, in 122 cases. It didn't repeat the formation energies.", "On lattice sites, a larger slab moved those differences in rev-vdW-DF2 by a mean 0.11 eV (13% of their mean size) and at most 0.53 eV, in 18 cases, and the formation energies by a mean 0.09 eV (5% of their mean size) and at most 0.59 eV, in 20 cases.", "Between the atoms, a larger slab moved those differences in rev-vdW-DF2 by a mean 0.08 eV (4% of their mean size) and at most 0.37 eV, in 9 cases, and the formation energies by a mean 0.05 eV (4% of their mean size) and at most 0.20 eV, in 9 cases.", "With three times the starts, on the same potential, 1 of 119 states and 1 of 15 tops were new or over 0.05 eV lower."], "sites": [{"site_under_the_outermost_atoms_Å": 0.0, "the_guest_lies": "in the site", "formation_energy_eV": {"rev-vdW-DF2": -0.06, "RPBE": -0.13, "BEEF-vdW": -0.07, "r²SCAN+rVV10": -0.05, "range": "0.08 eV, of values near zero", "signs": "agree"}, "energy_over_that_at_5.8_Å_eV": {"rev-vdW-DF2": 0.06, "RPBE": -0.06, "BEEF-vdW": -0.01, "r²SCAN+rVV10": 0.02, "range": "0.12 eV, of values near zero", "signs": "differ"}, "in_rev-vdW-DF2": {"move_off_the_site_Å": 0.28, "height_over_the_clean_face's_outermost_atoms_Å": 0.28, "nearest_neighbours_Å": {"Ru": [2.59, 2.59, 2.59, 2.59], "Al": [3.07, 3.07, 3.07, 3.07, 3.07]}, "bader_charge_e": 1.22, "largest_move_of_a_film_atom_Å": 0.07, "it_and_its_neighbours_Å": "Zr 0.00 0.00 0.28; Ru 2.11 0.00 -1.22; Ru 0.00 -2.11 -1.22; Ru 0.00 2.11 -1.22; Ru -2.11 0.00 -1.22; Al 2.16 -2.16 0.03; Al 2.16 2.16 0.03; Al -2.16 -2.16 0.03; Al -2.16 2.16 0.03; Al 0.00 0.00 -2.78"}}, {"site_under_the_outermost_atoms_Å": 2.8, "the_guest_lies": "in the site", "formation_energy_eV": {"rev-vdW-DF2": -0.01, "RPBE": 0.03, "BEEF-vdW": 0.06, "r²SCAN+rVV10": 0.11, "range": "0.12 eV, of values near zero", "signs": "too near zero to tell"}, "energy_over_that_at_5.8_Å_eV": {"rev-vdW-DF2": 0.12, "RPBE": 0.11, "BEEF-vdW": 0.12, "r²SCAN+rVV10": 0.18, "range": "0.07 eV, 53% of their mean size", "signs": "agree"}, "in_rev-vdW-DF2": {"move_off_the_site_Å": 0.0, "height_over_the_clean_face's_outermost_atoms_Å": -2.82, "nearest_neighbours_Å": {"Ru": [2.65, 2.65, 2.65, 2.65, 2.72, 2.72, 2.72, 2.72], "Al": [2.93, 2.97, 3.0, 3.0, 3.01, 3.01]}, "bader_charge_e": 1.44, "largest_move_of_a_film_atom_Å": 0.12, "it_and_its_neighbours_Å": "Zr 0.00 0.00 -2.82; Ru 2.18 0.00 -4.32; Ru 0.00 -2.18 -4.32; Ru 0.00 2.18 -4.32; Ru -2.18 0.00 -4.32; Ru -2.15 0.00 -1.14; Ru 0.00 -2.15 -1.15; Ru 0.00 2.15 -1.15; Ru 2.15 0.00 -1.14; Al 0.00 0.00 0.11; Al 0.00 0.00 -5.79; Al 2.12 2.12 -2.77; Al 2.12 -2.12 -2.77; Al -2.12 2.12 -2.77; Al -2.12 -2.12 -2.77"}}, {"site_under_the_outermost_atoms_Å": 5.8, "the_guest_lies": "in the site", "formation_energy_eV": {"rev-vdW-DF2": -0.12, "RPBE": -0.08, "BEEF-vdW": -0.06, "r²SCAN+rVV10": -0.07, "range": "0.06 eV, of values near zero", "signs": "agree"}, "in_rev-vdW-DF2": {"move_off_the_site_Å": 0.04, "height_over_the_clean_face's_outermost_atoms_Å": -5.75, "nearest_neighbours_Å": {"Ru": [2.67, 2.67, 2.67, 2.67, 2.67, 2.67, 2.67, 2.67], "Al": [3.01, 3.01, 3.01, 3.01, 3.01, 3.02]}, "bader_charge_e": 1.44, "largest_move_of_a_film_atom_Å": 0.12, "it_and_its_neighbours_Å": "Zr 0.00 0.00 -5.75; Ru -2.17 0.00 -7.30; Ru 0.00 2.17 -7.30; Ru 0.00 -2.17 -7.30; Ru 2.17 0.00 -7.30; Ru 0.00 -2.17 -4.20; Ru -2.17 0.00 -4.20; Ru 2.17 0.00 -4.20; Ru 0.00 2.17 -4.20; Al -2.13 -2.13 -5.75; Al 2.13 2.13 -5.75; Al -2.13 2.13 -5.75; Al 2.13 -2.13 -5.75; Al 0.00 0.00 -2.74; Al 0.00 0.00 -8.78"}}], "run_times": ["rev-vdW-DF2 single points on a crystal at several volumes in VASP, 3 runs (1 to 2 atoms): 289 to 379 s each on 16 vCPUs (AMD EPYC, Intel Xeon).", "RPBE single points on a crystal at several volumes in VASP, 3 runs (1 to 2 atoms): 19 to 52 s each on 16 vCPUs (AMD EPYC, Intel Xeon).", "BEEF-vdW single points on a crystal at several volumes in VASP, 3 runs (1 to 2 atoms): 347 to 378 s each on 16 vCPUs (AMD EPYC, Intel Xeon).", "r²SCAN+rVV10 single points on a crystal at several volumes in VASP, 3 runs (1 to 2 atoms): 96 to 272 s each on 16 vCPUs (AMD EPYC).", "a search with the learned potential PET-MAD, 4 runs (72 atoms): 42 to 76 s each on 16 vCPUs (AMD EPYC).", "rev-vdW-DF2 relaxation of a slab in VASP, with the learned potential PET-MAD choosing the steps, 5 runs (72 atoms): 925 to 1,344 s each on 16 vCPUs (AMD EPYC, Intel Xeon).", "rev-vdW-DF2 single point on a slab in VASP, with Bader's charges by critic2, 4 runs (72 atoms): 734 to 826 s each on 16 vCPUs (AMD EPYC).", "RPBE, BEEF-vdW and r²SCAN+rVV10 single points on a slab in VASP, 4 runs (72 atoms): 2,734 to 4,797 s each on 16 vCPUs (AMD EPYC, Intel Xeon).", "rev-vdW-DF2 test for spin in VASP, 4 runs (72 atoms): 1,816 to 10,031 s each on 16 vCPUs (AMD EPYC, Intel Xeon)."]}